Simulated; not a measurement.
{"formula": "Cs2TlCuBr4", "space_group": "Cmcm", "property": "Bader charges", "method": {"name": "r²SCAN+rVV10, with Bader's analysis of the density", "program": "our DFT code", "known_error": "In our tests on over 100 crystals, our DFT code's and VASP's mean charges of an element differed by 0.01 e in the median, and by about 0.3 e at most, in perchlorates, where our DFT code's match a calculation with all the electrons."}, "notes": ["Sites are numbered by element in the order of the structure's list, and are given only where an element's atoms differ by 0.05 e or more.", "A Bader charge is not an oxidation state: in a salt it's usually smaller, and in an alloy it also counts how the atoms share the space.", "Our own script averages the atoms' charges, and gives any maximum of the density on a bond between two like atoms of a non-metal or metalloid to those atoms.", "The values leave out spin–orbit coupling.", "The remaining notes are on the crystal's structure and ground state.", "r²SCAN binds monovalent Cu in halides too weakly against divalent Cu and the metal, by 0.3 to 0.5 eV for each Cu atom in our tests against measurement. So it makes the real CuCl, CuBr and CuI unstable, and halides with less Cu too stable.", "r²SCAN+rVV10 puts Cu's and Ag's filled d levels too high, so such a compound's gap is typically 1 to 2 eV too narrow, and can close.", "With spin–orbit coupling a gap in r²SCAN+rVV10 is usually too narrow, so it needn't be nearer the real one than the gap without."], "structure": {"cell": {"a": 4.482, "b": 18.797, "c": 17.41}, "sites": [["Cs", "8f", 0, 0.3698, 0.0484], ["Tl", "4c", 0, 0.175, 0.25], ["Cu", "4c", 0, 0.7938, 0.25], ["Br", "4a", 0, 0, 0], ["Br", "4c", 0, 0.3583, 0.25], ["Br", "8f", 0, 0.2694, 0.627]], "relaxed_in": "r²SCAN+rVV10", "starting_structure": "a calculated one from the Alexandria database"}, "values": {"mean_charges_e": {"Cs": 0.84, "Tl": 0.65, "Cu": 0.51, "Br": -0.71}, "charges_of_unlike_sites_e": {"Br1": -0.83, "Br2": -0.65, "Br3": -0.68}, "mean_basin_volumes_Å3": {"Cs": 39.5, "Tl": 34.6, "Cu": 15.2, "Br": 41.1}}, "ground_state": {"method": "r²SCAN+rVV10", "program": "our DFT code", "energy_above_hull_meV_per_atom": 123, "magnetic_order": "none"}, "notes_on_the_results": {"notes": ["The basins leave out 20% of the cell, where the density is under 0.001 electrons per bohr³."]}, "run_times": {"this_property": ["Our DFT code, r²SCAN+rVV10 single point with Bader charges (16 atoms, 80 k-points): 36 s on 16 vCPUs (Intel Xeon)."]}}